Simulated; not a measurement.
{"formula": "SmB2C2", "space_group": "P4/mbm", "property": "plasma frequency and Fermi velocity", "method": {"name": "r²SCAN", "program": "Our DFT code and BoltzTraP2 26.3.1", "known_error": "In our tests on 28 metals, its plasma frequencies missed the measured ones by 13% in the median and were mostly too high, most of all in the magnets Fe and FeSn, at 1.7 and 2.6 times the measured."}, "notes": ["BoltzTraP2 interpolated the bands from 195 irreducible k-points. The sums over the Fermi surface are at 300 K, without spin–orbit coupling. The plasma frequency is Drude's, unscreened. All electrons are taken to have one mean free path λ, which isn't calculated. Correlations that make electrons heavier are left out.", "The remaining notes are on the crystal's structure and ground state.", "Sm is calculated as trivalent, with its 4f electrons held in the core, so their moment and levels are left out. Its PAW file is pslibrary's, regenerated with an added f projector that was set by agreement with VASP."], "values": {"plasma_frequency_eV": 5.23, "rms_fermi_velocity_1e5_m_per_s": 7.79, "resistivity_times_mean_free_path_1e-16_ohm_m2": 15.1, "lowest_plasma_frequency_eV": 5.15, "highest_plasma_frequency_eV": 5.27, "resistivity_times_mean_free_path_along_best_axis_1e-16_ohm_m2": 14.6, "resistivity_times_mean_free_path_along_worst_axis_1e-16_ohm_m2": 15.3}, "structure": {"cell": {"a": 5.364, "c": 3.72}, "sites": [["Sm", "2a", 0, 0, 0], ["B", "4h", 0.1373, 0.6373, 0.5], ["C", "4h", 0.3387, 0.8387, 0.5]], "relaxed_in": "r²SCAN", "starting_structure": "a calculated one from the Materials Project"}, "ground_state": {"method": "r²SCAN", "program": "our DFT code", "energy_above_hull_meV_per_atom": 0, "magnetic_order_without_4f_moments": "none"}, "notes_on_the_results": {"notes": ["The plasma frequency is 5.27 eV in the ab plane and 5.15 along c, with a root mean square of 5.23. On their own k-mesh, these sums have 0.18 states per eV and atom at the Fermi level.", "The resistivity times λ is 15.3 × 10⁻¹⁶ Ω m² in the ab plane and 14.6 along c, with a harmonic mean of 15.1."]}, "run_times": {"this_property": ["Our DFT code, r²SCAN single point with band energies (10 atoms, 432 k-points, bands at 80 k-points): 8 s on 4 vCPUs (AMD EPYC).", "Our DFT code, r²SCAN single point with band energies, 2 runs (10 atoms, 432 k-points): 6 s (bands at 195 k-points) and 9 s (bands at 320 k-points) on 16 vCPUs (AMD EPYC).", "BoltzTraP2, band interpolation and Boltzmann transport, 2 runs (10 atoms, 2 bands): 5 s (80 irreducible k-points) and 6 s (195 irreducible k-points) on 4 vCPUs (AMD EPYC).", "Together these used 5.3 vCPU-minutes."]}}